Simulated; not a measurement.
{"formula": "SrClF", "space_group": "P4/nmm", "property": "lattice thermal conductivity", "of": {"temperature_K": 600}, "method": {"name": "the phonons' Boltzmann equation with three-phonon, four-phonon and isotope scattering, and wave-like tunnelling between branches, on forces from r²SCAN", "program": "The DFT code, phono3py 4.13 and FourPhonon 1.3, with our own scripts for the force constants", "known_error": "In our test of r²SCAN near 300 K on 7 crystals with such strongly damped phonons, it was typically a factor of 1.4 from the measured value, and mostly too low."}, "notes": ["The conductivity is a mean over directions, for the perfect lattice as it is at 0 K, whether or not that survives to this temperature.", "The force constants were fitted to the forces in 108 randomly displaced supercells, with Born charges found by perturbation theory with r²SCAN.", "The strongest bonds set the cubic forces' share, which says little of a loosely held atom.", "The carriers' medians are weighted by the heat that each mode carries, and that of the free path needn't be the product of the other two. These medians follow whichever modes still carry the heat, so more scattering can raise them.", "Branches are counted from the lowest at each wavevector.", "The phonons' mesh has 2,025 wavevectors, and a listed mode's share of the heat is that of all its equivalent wavevectors together. The modes nearest Γ also stand for the longer waves that the mesh misses, so their shares, and those of the lowest frequencies, depend on the mesh. The four-phonon rates are sampled at random, so the lifetime and share of a mode that is scattered mostly that way can be far off.", "Tunnelling between branches is in the conductivity, and is left out of the shares of the heat and of the medians.", "The grains' walls are taken to scatter every phonon. The values by axis within one grain have the bulk crystal's tunnelling.", "Wavevectors q are in the reciprocal axes of the conventional cell.", "The remaining notes are on the crystal's structure and ground state.", "The gap of a halide in r²SCAN is typically 25 to 35% too narrow, by our tests."], "caution": "Some of these results are doubtful; see the notes after them.", "structure": {"origin_choice": 2, "cell": {"a": 4.124, "c": 6.98}, "sites": [["Sr", "2c", 0.25, 0.25, 0.2002], ["Cl", "2c", 0.25, 0.25, 0.6453], ["F", "2a", 0.75, 0.25, 0]], "relaxed_in": "r²SCAN", "starting_structure": "a measured one from the Crystallography Open Database"}, "values": {"conductivity_W_per_m_K": 1.6, "conductivity_by_axis_W_per_m_K": {"a": 1.9, "b": 1.9, "c": 1.1}, "isotopically_pure_conductivity_W_per_m_K": 1.6, "conductivity_in_100_nm_grains_W_per_m_K": 1.4, "conductivity_by_axis_within_one_100_nm_grain_W_per_m_K": {"a": 1.7, "b": 1.7, "c": 0.98}, "frequency_below_which_heat_is_carried_in_100_nm_grains_cm-1": {"50%": 80, "90%": 239}, "percent_of_heat_by_the_lowest_three_branches_in_100_nm_grains": 68, "lattice_thermal_diffusivity_mm2_per_s": 0.79, "isochoric_heat_capacity_MJ_per_m3_K": 2.06, "heat_carriers": {"median_free_path_nm": 4.0, "median_speed_km_per_s": 2.3, "median_lifetime_ps": 1.8, "percent_of_heat_capacity_that_carries_half_the_heat": 3.4}, "frequency_below_which_heat_is_carried_cm-1": {"50%": 74, "90%": 229}, "percent_of_heat_by_frequency_cm-1": {"0 to 50": 32, "50 to 100": 36, "100 to 150": 13, "150 to 200": 7, "200 to 250": 4, "250 to 300": 5, "over 300": 2}, "percent_of_heat_by_branch": {"1": 22, "2": 24, "3": 26, "4": 4, "5": 2, "6": 1, "7 to 18": 20}, "modes_that_carry_the_most_heat": [{"branch": 3, "at": "q = (1/15, 0, 0)", "equivalent_wavevectors": 4, "frequency_cm-1": 26, "speed_km_per_s": 4.8, "lifetime_ps": 22, "percent_of_heat": 4.5}, {"branch": 2, "at": "q = (1/15, 1/15, 0)", "equivalent_wavevectors": 4, "frequency_cm-1": 22, "speed_km_per_s": 2.9, "lifetime_ps": 36, "percent_of_heat": 2.3}, {"branch": 3, "at": "q = (1/15, 0, 1/9)", "equivalent_wavevectors": 8, "frequency_cm-1": 36, "speed_km_per_s": 4.7, "lifetime_ps": 5.9, "percent_of_heat": 2.0}, {"branch": 1, "at": "q = (1/15, 0, 1/9)", "equivalent_wavevectors": 8, "frequency_cm-1": 17, "speed_km_per_s": 2.3, "lifetime_ps": 22, "percent_of_heat": 1.8}, {"branch": 1, "at": "q = (1/15, 0, 0)", "equivalent_wavevectors": 4, "frequency_cm-1": 15, "speed_km_per_s": 2.8, "lifetime_ps": 22, "percent_of_heat": 1.5}, {"branch": 3, "at": "q = (0, 0, 1/9)", "equivalent_wavevectors": 2, "frequency_cm-1": 23, "speed_km_per_s": 4.3, "lifetime_ps": 16, "percent_of_heat": 1.3}, {"branch": 2, "at": "q = (1/15, 1/15, 1/9)", "equivalent_wavevectors": 8, "frequency_cm-1": 26, "speed_km_per_s": 2.8, "lifetime_ps": 11, "percent_of_heat": 1.2}, {"branch": 3, "at": "q = (1/15, 1/15, 1/9)", "equivalent_wavevectors": 8, "frequency_cm-1": 44, "speed_km_per_s": 4.6, "lifetime_ps": 3.6, "percent_of_heat": 1.0}], "heat_capacity_weighted_anharmonic_linewidth_percent_of_frequency": 5.5, "cubic_forces_at_classical_thermal_displacements_percent_of_harmonic": 26, "four_phonon_percent_of_heat_carrying_phonons_scattering": 17, "tunnelling_percent_of_conductivity": 13}, "ground_state": {"method": "r²SCAN", "program": "dft", "energy_above_hull_meV_per_atom": 0, "magnetic_order": "none"}, "notes_on_the_results": {"notes": ["The conductivity would be 22% higher without four-phonon scattering, and 1% lower in the relaxation-time approximation.", "Our own correction for the longest sound waves, which phono3py's mesh samples poorly, gives 7% of the conductivity.", "Tunnelling isn't calculated again for the mean values without four-phonon scattering, with one isotope of each element and in grains, but is held at 0.21 W/(m K).", "By the fitted force constants, the lowest optical mode at Γ is 107 cm⁻¹, moving the atoms mostly perpendicular to c, with 89% of its kinetic energy on Sr; and the lowest mode of the waves that double the cell, at Z, is 49 cm⁻¹, moving the atoms mostly perpendicular to c, with 76% of its kinetic energy on Sr and 15% on F.", "At 600 K its phonons are strongly damped. Heat then also shifts their frequencies, which is left out, and can change the value by a third or more.", "A separate calculation of its harmonic spectrum, by frozen waves, found no imaginary mode at its own wavevectors."]}, "run_times": {"this_property": ["Drawing of randomly displaced supercells: 1 s on 4 vCPUs (AMD EPYC).", "r²SCAN single point, 112 runs: from 6 s (18 atoms, 12 k-points) to 23 s (30 atoms, 12 k-points) on 4 vCPUs (AMD EPYC), summing to 25 min.", "r²SCAN DFPT permittivity and Born charges with their ground state (6 atoms, 72 k-points, further k-points of its own for the field's response): 10 s on 4 vCPUs (AMD EPYC).", "phono3py and FourPhonon, phonon Boltzmann transport with three-phonon scattering and randomly sampled four-phonon processes, after a fit of force constants to given forces (6 atoms, 2,025 three-phonon q-points): 3.8 min on 16 vCPUs (AMD EPYC).", "Together these used 2.7 vCPU-hours."]}}